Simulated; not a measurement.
{"formula": "Co2Al5", "space_group": "P6_3/mmc", "property": "a calculation that gave no result", "of": {"calculation": "a search for hops in a learned potential", "settings": {"ion": "Al", "by": "vacancy"}}, "method": {"name": "a search for hops in a learned potential, for the crystal as relaxed in r²SCAN", "program": "UPET 0.3.1, and the DFT code"}, "structure": {"cell": {"a": 7.613, "c": 7.52}, "sites": [["Co", "2c", "1/3", "2/3", 0.25], ["Co", "6h", 0.8731, 0.7462, 0.25], ["Al", "2a", 0, 0, 0], ["Al", "6h", 0.5318, 0.0636, 0.25], ["Al", "12k", 0.1938, 0.3876, 0.061]], "relaxed_in": "r²SCAN", "starting_structure": "a measured one from the Crystallography Open Database"}, "ground_state": {"method": "r²SCAN", "program": "dft", "energy_above_hull_meV_per_atom": 0, "magnetic_order": "none"}, "notes_on_the_results": {"notes": ["No barrier is given for Al by vacancies, since the lowest path that was found between Al's own sites needs a hop of 2.96 Å, while Co's lie 2.32 Å from them, so that a cycle of jumps through those, which isn't tried, may be lower. So DFT had no sound path to calculate. The search ran in the learned potential PET-MAD, in a supercell of 84 atoms that repeats every 10.7 Å, with the crystal's lattice held. The vacancy and its saddles were then relaxed again in a cell of 168 atoms (13.2 Å), whose energies are given. The vacancy is lowest at Al2. It is 0.02 eV higher at Al1 and 0.03 eV higher at Al3. Energies are counted from the vacancy's lowest form. The vacancy's lowest hops are one from Al2 to Al3, of 2.96 Å, with its saddle at 0.71 eV; one from Al2 to Al2, of 3.08 Å along a, at 0.89 eV; one from Al2 to Al3, of 2.73 Å, at 0.92 eV; one from Al1 to Al3, of 2.60 Å, at 0.99 eV; one from Al3 to Al3, of 2.84 Å along c, at 1.10 eV. Of 9 candidate hops, 6 were followed to a saddle. As the potential relaxes them, without DFT, the hops that it followed to a saddle cross the crystal in all three directions at 0.92 eV, which fails a check and may be far off. That figure doesn't count as a value. Every barrier, place, length and energy here, but the perfect crystal's, comes from structures that the learned potential relaxed and DFT didn't. Within one search, any second potential only recalculates the energies, with no atom moved, and its figures aren't given here."]}, "run_times": {"this_calculation": ["The learned potential PET-MAD, relaxations and nudged elastic bands for a vacancy's hops, then single points of the smaller cell in PET-OMat (83 atoms, at least 6 paths, minima and saddles relaxed again with 167 atoms): 3.6 min on 16 vCPUs (Intel Xeon)."]}}